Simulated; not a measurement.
{"formula": "LaIn2GaBr6", "space_group": "R3", "property": "electric field gradients and quadrupole couplings", "method": {"name": "r²SCAN+rVV10", "program": "dft", "known_error": "In our tests on 74 crystals, 83 quadrupole couplings of various elements lay typically 10% from the measured ones, and within 25% four times in five, though small ones can be far off."}, "notes": ["The gradients are for atoms at rest. Vzz is the tensor's principal value of largest size. A coupling is the size of eQVzz/h, for the isotope's tabulated quadrupole moment Q (Stone, IAEA, INDC(NDS)-0833, 2021). A site's number counts its element's sites in the structure's order.", "Spin–orbit coupling is left out, which can move the gradients at and beside In. In our tests it moved some heavy elements' by next to nothing, and Bi's in Bi₂Se₃ by over half.", "The remaining notes are on the crystal's structure and ground state.", "The gap of a halide in r²SCAN+rVV10 is typically 25 to 35% too narrow, by our tests."], "caution": "Some of these results are doubtful; see the notes after them.", "structure": {"cell": {"a": 8.24, "c": 18.194}, "sites": [["La", "3a", 0, 0, 0], ["In", "3a", 0, 0, 0.2335], ["In", "3a", 0, 0, 0.7175], ["Ga", "3a", 0, 0, 0.4869], ["Br", "9b", 0.0157, 0.4108, 0.2603], ["Br", "9b", 0.054, 0.6488, 0.7723]], "relaxed_in": "r²SCAN+rVV10", "starting_structure": "a calculated one from the Alexandria database"}, "values": {"sites": {"La": {"Vzz_1e21_V_per_m2": 3.45, "asymmetry": 0.0, "isotope": "139La", "quadrupole_coupling_size_MHz": 17.2, "highest_NQR_line_MHz": 3.68}, "In1": {"Vzz_1e21_V_per_m2": -1.05, "asymmetry": 0.0, "isotope": "115In", "quadrupole_coupling_size_MHz": 19.6, "highest_NQR_line_MHz": 3.27}, "In2": {"Vzz_1e21_V_per_m2": 0.87, "asymmetry": 0.0, "isotope": "115In", "quadrupole_coupling_size_MHz": 16.2, "highest_NQR_line_MHz": 2.7}, "Ga": {"Vzz_1e21_V_per_m2": 1.36, "asymmetry": 0.0, "isotope": "69Ga", "quadrupole_coupling_size_MHz": 5.61, "highest_NQR_line_MHz": 2.8}, "Br1": {"Vzz_1e21_V_per_m2": 6.22, "asymmetry": 0.45, "Vzz_axis": "at 24° to its shortest bond (to La)", "isotope": "79Br", "quadrupole_coupling_size_MHz": 46.4, "highest_NQR_line_MHz": 24.0}, "Br2": {"Vzz_1e21_V_per_m2": -4.85, "asymmetry": 0.96, "Vzz_axis": "at 68° to its shortest bond (to La)", "isotope": "79Br", "quadrupole_coupling_size_MHz": 36.2, "highest_NQR_line_MHz": 20.7}}}, "ground_state": {"method": "r²SCAN+rVV10", "program": "dft", "energy_above_hull_meV_per_atom": 114, "magnetic_order": "none"}, "notes_on_the_results": {"notes": ["By Löwdin's projections, Br1's p orbital along the axis of Vzz holds 1.73 electrons, and the two across it 1.82 each on average; Br2's p orbital along the axis of Vzz holds 1.83 electrons, and the two across it 1.76 each on average. These counts move charge from anions to cations, so they compare only between sites with like neighbours, and to about 0.03 electron. In our tests an imbalance of under 0.2 electron followed the gradient poorly.", "Where the asymmetry is near 1, Vzz's sign and axis say little.", "The remaining notes are on the crystal's structure and ground state.", "The crystal's relaxation moved far from the starting structure."]}, "run_times": {"this_property": ["r²SCAN+rVV10 single point with electric field gradients (10 atoms, 5×5×5 k-mesh): 41 s on 4 vCPUs (Intel Xeon).", "r²SCAN+rVV10 single point (10 atoms, 5×5×5 k-mesh): 64 s on 4 vCPUs (Intel Xeon).", "Together these used 7.0 vCPU-minutes."]}}